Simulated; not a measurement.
{"series": "As in place of the Si on the dangling bonds in a stack of Si₄O₅N₂ on Si(001)", "what_changes": "the site", "about": "These values are gathered from the members' own records, and the series may have further members that aren't given here. A pair of members is compared in the methods that have both. The methods disagree on it if two put it in opposite orders, each by more than any stated margin, and it's otherwise too close to tell if one is within that margin. Signs are counted likewise. A percentage is null where the mean size is within the margin. Agreement between methods doesn't show that they're right.", "quantities": [{"quantity": "the energy that passivation takes up, in eV, with atoms exchanged with their elements and the Fermi level at mid-gap in Si", "methods_and_checks": ["Plane-wave PAW DFT, with waves that fade out about a cutoff of 510 eV and end at 561, the one k-point (¼, ¼, ¼) and 0.01 eV of Gaussian smearing. The meta-GGA r²SCAN and the screened hybrid HSE06 each relaxed all the atoms, at a fixed lattice. The learned potential PET-MAD proposed the forms. Each defect is in its lowest held charge, and a group such as OH is whole unless a note says otherwise. A layer's band edges are calculated apart, in the same functional on a k-mesh, and lined up by the potential at its inner atoms. They are the bulk material's, and lack a thin layer's confinement, though a monolayer's are those of the lone sheet. A crystal's have r²SCAN's shift from spin–orbit coupling, which nothing else has, and a glass's lie in the tails of its bands. Against 10 measured activation energies of H₂'s reaction with dangling bonds and of the H's loss, with zero-point terms, HSE06 was 0.35 eV off on average (16% of their size). That missed our marks, but beat predicting no change between like cases. The others' mean misses were: HISS 0.36 eV (17%), r²SCAN 0.39 eV (18%). At the Si and Ge of a channel, its barriers counted from H₂ in the gas were on average 0.33 eV too low (21%), and its energies to free an H atom 0.48 eV too high (18%). Some of the measured barriers count from H₂ dissolved in the oxide, which could move that first error by 0.1 eV (6%) either way. Those are all in Si, SiGe, SiC or SiO₂, and no other material's, passivant's or step's energy was checked. r²SCAN's anharmonic X–H stretches were on average 2.6% from 12 measured ones, some of them on free surfaces. That failed our check, as it did no better between like cases than predicting no change. Against 10 measured levels of dangling bonds at Si and SiC under SiO₂, HSE06 was 0.58 eV off on average (28% of the gap). That failed our check, as it did no better between like cases than predicting no change. On Si its +1/0 levels were on average 0.31 eV too low (28%), and its 0/−1 levels 0.13 eV too high (12%). On SiC those of a C adatom over a second-layer C, which may not be the measured centre, were 2.01 eV too high (62%). Against 46 measured levels of main-group defects in bulk crystals, placed in the middle of such stacks' channels, HSE06 gave a value for 43, and was 0.13 eV off on average (7% of the gap). That missed our marks, but beat predicting no change between like cases. Against 24 measured levels of transition metals placed likewise, HSE06 was 0.18 eV off on average (13% of the gap). That passed our check. Against 9 measured levels in insulators, which are less surely assigned, HSE06 gave a value for 7, and was 0.54 eV off on average (8% of the insulator's calculated gap), mostly too low. That missed our marks, but beat predicting no change between like cases. Against 36 measured valence offsets at insulators, HSE06 was 0.73 eV off on average (36% of their size), mostly too low. That missed our marks, but beat predicting no change between like cases. HSE06's isotropic hyperfine couplings were a median of 22% from 9 measured ones. That missed our marks, but beat predicting no change between like cases."], "members": [{"member": "a dangling bond on Si, backed by three Si (a centre of the Pb family), at H119, 0.9 Å into the Si from interface 1, Si(001) under Si₄O₅N₂", "HSE06": -1.2, "HISS": -1.27, "r²SCAN": -1.15}, {"member": "a dangling bond on Si, backed by three Si (a model of the Pb1 centre), at H122, 1.1 Å into the Si from interface 2, Si(001) under Si₄O₅N₂", "note": "With the passivant: In HSE06's charge +2 every held start rebonded, so that the defect left the site at which it was made, or spread into the glass. A level to a charge that stayed includes that rearrangement, which needn't be undone when the carrier returns.", "HSE06": -1.4, "HISS": -1.49, "r²SCAN": -1.35}, {"member": "a dangling bond on Si, backed by two N and one O, at H148, 4.1 Å into the amorphous Si₄O₅N₂ from interface 1, Si(001) under Si₄O₅N₂", "HSE06": 2.42, "HISS": 2.63, "r²SCAN": 2.56}, {"member": "a dangling bond on Si, backed by two N and one O, at H150, 1.9 Å into the amorphous Si₄O₅N₂ from interface 1, Si(001) under Si₄O₅N₂", "note": "At mid-gap HSE06 has the charge +1 when bare, and 0 with the passivant.", "HSE06": 1.87, "HISS": 2.04, "r²SCAN": 1.76}], "agreement": {"margin": 0.05, "all methods": {"on_each_member's_sign": {"agree": 4, "disagree": 0}, "on_each_pair's_order": {"agree": 6, "disagree": 0}}, "HISS against HSE06": {"on_each_member's_sign": {"agree": 4, "disagree": 0}, "on_each_pair's_order": {"agree": 6, "disagree": 0}, "mean_difference": 0.055, "mean_absolute_difference_as_percent_of_the_mean_size": 7.8, "mean_absolute_difference_in_changes_between_members_as_percent_of_their_mean_size": 7.8}, "r²SCAN against HSE06": {"on_each_member's_sign": {"agree": 4, "disagree": 0}, "on_each_pair's_order": {"agree": 6, "disagree": 0}, "mean_difference": 0.0325, "mean_absolute_difference_as_percent_of_the_mean_size": 5.1, "mean_absolute_difference_in_changes_between_members_as_percent_of_their_mean_size": 5.2}}}, {"quantity": "the level 0/−1 with the passivant, in eV over the valence edge of Si", "methods_and_checks": ["Plane-wave PAW DFT, with waves that fade out about a cutoff of 510 eV and end at 561, the one k-point (¼, ¼, ¼) and 0.01 eV of Gaussian smearing. The meta-GGA r²SCAN and the screened hybrid HSE06 each relaxed all the atoms, at a fixed lattice. The learned potential PET-MAD proposed the forms. Each defect is in its lowest held charge, and a group such as OH is whole unless a note says otherwise. A layer's band edges are calculated apart, in the same functional on a k-mesh, and lined up by the potential at its inner atoms. They are the bulk material's, and lack a thin layer's confinement, though a monolayer's are those of the lone sheet. A crystal's have r²SCAN's shift from spin–orbit coupling, which nothing else has, and a glass's lie in the tails of its bands. Against 10 measured activation energies of H₂'s reaction with dangling bonds and of the H's loss, with zero-point terms, HSE06 was 0.35 eV off on average (16% of their size). That missed our marks, but beat predicting no change between like cases. The others' mean misses were: HISS 0.36 eV (17%), r²SCAN 0.39 eV (18%). At the Si and Ge of a channel, its barriers counted from H₂ in the gas were on average 0.33 eV too low (21%), and its energies to free an H atom 0.48 eV too high (18%). Some of the measured barriers count from H₂ dissolved in the oxide, which could move that first error by 0.1 eV (6%) either way. Those are all in Si, SiGe, SiC or SiO₂, and no other material's, passivant's or step's energy was checked. r²SCAN's anharmonic X–H stretches were on average 2.6% from 12 measured ones, some of them on free surfaces. That failed our check, as it did no better between like cases than predicting no change. Against 10 measured levels of dangling bonds at Si and SiC under SiO₂, HSE06 was 0.58 eV off on average (28% of the gap). That failed our check, as it did no better between like cases than predicting no change. On Si its +1/0 levels were on average 0.31 eV too low (28%), and its 0/−1 levels 0.13 eV too high (12%). On SiC those of a C adatom over a second-layer C, which may not be the measured centre, were 2.01 eV too high (62%). Against 46 measured levels of main-group defects in bulk crystals, placed in the middle of such stacks' channels, HSE06 gave a value for 43, and was 0.13 eV off on average (7% of the gap). That missed our marks, but beat predicting no change between like cases. Against 24 measured levels of transition metals placed likewise, HSE06 was 0.18 eV off on average (13% of the gap). That passed our check. Against 9 measured levels in insulators, which are less surely assigned, HSE06 gave a value for 7, and was 0.54 eV off on average (8% of the insulator's calculated gap), mostly too low. That missed our marks, but beat predicting no change between like cases. Against 36 measured valence offsets at insulators, HSE06 was 0.73 eV off on average (36% of their size), mostly too low. That missed our marks, but beat predicting no change between like cases. HSE06's isotropic hyperfine couplings were a median of 22% from 9 measured ones. That missed our marks, but beat predicting no change between like cases."], "members": [{"member": "a dangling bond on Si, backed by two N and one O, at H148, 4.1 Å into the amorphous Si₄O₅N₂ from interface 1, Si(001) under Si₄O₅N₂", "HSE06": 1.23, "HISS": 1.3, "TASK": 0.98, "r²SCAN": 0.81}, {"member": "a dangling bond on Si, backed by two N and one O, at H150, 1.9 Å into the amorphous Si₄O₅N₂ from interface 1, Si(001) under Si₄O₅N₂", "HSE06": 2.15, "HISS": 2.47, "TASK": 1.96, "r²SCAN": 1.71}], "agreement": {"margin": 0.05, "HISS against HSE06": {"on_each_member's_sign": {"agree": 2, "disagree": 0}, "on_each_pair's_order": {"agree": 1, "disagree": 0}, "mean_difference": 0.195, "mean_absolute_difference_as_percent_of_the_mean_size": 11.5, "mean_absolute_difference_in_changes_between_members_as_percent_of_their_mean_size": 27.2}, "TASK against HSE06": {"on_each_member's_sign": {"agree": 2, "disagree": 0}, "on_each_pair's_order": {"agree": 1, "disagree": 0}, "mean_difference": -0.22, "mean_absolute_difference_as_percent_of_the_mean_size": 13.0, "mean_absolute_difference_in_changes_between_members_as_percent_of_their_mean_size": 6.5}, "r²SCAN against HSE06": {"on_each_member's_sign": {"agree": 2, "disagree": 0}, "on_each_pair's_order": {"agree": 1, "disagree": 0}, "mean_difference": -0.43, "mean_absolute_difference_as_percent_of_the_mean_size": 25.4, "mean_absolute_difference_in_changes_between_members_as_percent_of_their_mean_size": 2.2}}}]}